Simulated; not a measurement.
{"formula": "YCo4Al8", "space_group": "I4/mmm", "property": "optical response and colour of a metal", "method": {"name": "r²SCAN", "program": "dft", "known_error": "In our tests on 21 metals, its reflectance near 633 nm missed the measured one by 4 percentage points in the median, but by 19 to 28 in copper, TiN and AuAl₂, and in an earlier test by 38 in VN."}, "notes": ["The spectrum is that of independent particles, without local fields or spin–orbit coupling. The free electrons' damping isn't calculated, but taken as 0.1 eV. The transitions between bands are smeared by 0.1 eV, and their lifetimes, which would smooth peaks and dips, are left out.", "A reflectance is a flat surface's at normal incidence, and the colour is that of its mirror reflection in daylight. They and ε are means over polarisations. The film is free-standing and has that mean ε, and the sunlight is AM1.5G. The sphere is far smaller than the wavelength, and a value for a range is a mean over photon energy. The dip is the lowest clear local minimum from 390 to 750 nm, and its place is only rough.", "These are the figures of the magnetic order that is given, and can change much with that order. The plasma energy and colour can be far off if the moments are false.", "The lowest plasmon is taken as the first energy at which ε₁ rises through zero with an ε₂ under 2, or under 5 if that zero is sharp. The strongest peak of energy loss can lie far higher. Over 8 eV ε₁ often grazes zero, so the plasmon can be many eV wide, and another zero could have counted. Its energy hasn't been tested against measurement.", "The remaining notes are on the crystal's structure and ground state.", "r²SCAN puts the magnetic metals Cr, Fe and Co too low in energy beside many of their compounds, so one that has been made can seem unstable, most of all where that element is among its competing phases.", "r²SCAN can give a metal moments that are too large, or that the real one lacks, and can choose the wrong order."], "caution": "The crystal's structure or ground state is in some doubt; see the notes after the results.", "values": {"unscreened_plasma_energy_of_free_electrons_eV": 3.28, "least_unscreened_plasma_energy_over_polarisations_eV": 2.63, "polarisation_of_plasmon_and_onset": "across c", "lowest_plasmon_eV": 17.49, "interband_onset_eV": null, "reflectance_percent": {"450 nm": 49, "550 nm": 45, "633 nm": 48, "650 nm": 49}, "permittivity_at_633_nm": {"ε1": 1.1, "ε2": 15}, "dip_in_reflectance": {"wavelength_nm": 530, "reflectance_percent": 45}, "interband_ε2": {"0.5 eV": 81, "0.75 eV": 57, "1 eV": 41, "1.25 eV": 31, "1.5 eV": 20, "2 eV": 15, "3 eV": 17, "5 eV": 13}, "colour_CIELAB": {"L*": 73, "a*": 3, "b*": -3, "C*": 5}, "sunlight_absorbed_by_an_opaque_piece_percent": 43, "daylight_through_a_10_nm_film_percent": 30, "width_of_hyperbolic_range_eV": 0.0, "absorption_of_a_small_sphere_in_water_um2_per_um3": {"400 to 700 nm": 14, "700 to 1350 nm": 5.7}, "mean_interband_ε2_from_800_to_2500_nm": 44}, "structure": {"cell": {"a": 8.576, "c": 4.983}, "sites": [["Y", "2a", 0, 0, 0], ["Co", "8f", 0.25, 0.25, 0.25], ["Al", "8i", 0.3433, 0, 0], ["Al", "8j", 0.2793, 0.5, 0]], "relaxed_in": "r²SCAN", "starting_structure": "a calculated one from the Alexandria database"}, "ground_state": {"method": "r²SCAN", "program": "dft", "energy_above_hull_meV_per_atom": 47, "magnetic_order": "ferromagnetic", "kind_of_order_is_decided_in_this_method": false}, "notes_on_the_results": {"notes": ["The free electrons' plasma energy is 3.28 eV (3.6 across c and 2.6 along c). The plasmon is given for light polarised across c, where the crystal conducts best. That polarisation's ε₁ first rises through zero at 2.11 eV, but with an ε₂ of 14 that is too damped to count as a plasmon. The lowest zero that is sharp, or has little loss, is the plasmon at 17.49 eV.", "Up to 8 eV, the mean ε₂ of the transitions between bands has a local peak of 17 at 2.7 eV. For light polarised across c, the ε₂ of the transitions between bands is already over 1 at 0.3 eV, the lowest energy that is looked at, so no onset is given. A clear window, in which it stays under 1 just above the plasmon, is looked for only where the plasmon lies under 5 eV.", "At 633 nm, by axis, ε is −1.6 + 16i across c and 6.5 + 13i along c. Depending on the polarisation, it reflects 52% across c and 41% along c, a contrast of 10 points by the unrounded values.", "The absorption of a small sphere of it in water has no strong, clear peak between 0.5 and 5 eV, but rises to 41 μm² per μm³ by 5 eV. The sphere's plasmon needs ε₁ near −3.5 and a small ε₂.", "From 0.43 eV to 1.21 eV, ε₁ is negative for one polarisation and positive for another, and that is the widest of several such stretches. But to count as hyperbolic it has to be larger in size than ε₂ in both, and no such range is 0.05 eV wide. Within that stretch it comes nearest at 1.00 eV, where ε is −19 + 47i across c and 5.8 + 34i along c.", "The remaining notes are on the crystal's structure and ground state.", "The magnetic order is undecided, since the lowest states are too close to rank with confidence."]}, "run_times": {"this_property": ["r²SCAN single point with independent-particle optics (13 atoms, 648 k-points, 136 bands, k·p interpolation between the k-points, spin-polarised): 88 s on 16 vCPUs (AMD EPYC)."]}}